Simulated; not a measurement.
{"formula": "SrMg2V2O8", "space_group": "I4_1cd", "property": "dielectric response", "method": {"name": "r²SCAN perturbation theory, at 0 K", "program": "dft", "known_error": "In our tests against measurements, in r²SCAN, electronic permittivities under 5, in transition metals' compounds, were typically 10% off (4 crystals), and static ones under 20 were 4% off (85, mostly measured at room temperature)."}, "notes": ["The indices and the reflectance, at normal incidence, hold well below the gap and above the vibrations, and the polarisability is by Clausius and Mossotti's relation. A single permittivity is a mean over directions, and the single index and the reflectance follow from the mean electronic permittivity. The principal indices are listed lowest first, and the birefringence is their spread.", "Tensors have x along a and y in the plane of a and b, and a Born tensor is that of the atom at its site's listed position, with a row for each direction of the field. An element's sites are numbered in the structure's order.", "The listed frequencies are harmonic, at Γ and transverse, with each degenerate set given once. Stability away from Γ wasn't calculated.", "The static permittivity is for a cell that keeps its shape, so it leaves out any part from a piezoelectric strain.", "The remaining notes are on the crystal's structure and ground state.", "In our tests on thirteen oxides of pentavalent V, the gap in r²SCAN was from 13% narrower than the measured one to 30% wider, and more often wider."], "structure": {"cell": {"a": 12.23, "c": 8.446}, "sites": [["Sr", "8a", 0, 0, 0], ["Mg", "16b", 0.1662, 0.1688, 0.2825], ["V", "16b", 0.0807, 0.2604, 0.9129], ["O", "16b", 0.001, 0.1723, 0.3165], ["O", "16b", 0.0024, 0.3538, 0.5032], ["O", "16b", 0.157, 0.1821, 0.043], ["O", "16b", 0.16, 0.3305, 0.7763]], "relaxed_in": "r²SCAN", "starting_structure": "a calculated one from the Materials Cloud three-dimensional crystals database, as copied in the data set Massive Atomic Diversity"}, "values": {"static_permittivity": 12.5, "electronic_permittivity": 3.55, "ionic_permittivity": 9.0, "refractive_index": 1.88, "principal_refractive_indices": [1.858, 1.896, 1.896], "birefringence": 0.038, "reflectance_below_the_gap": 0.094, "electronic_polarisability_Å3_per_formula_unit": 17.3, "static_permittivity_tensor": [[12.1, 0, 0], [0, 12.1, 0], [0, 0, 13.4]], "electronic_permittivity_tensor": [[3.59, 0, 0], [0, 3.59, 0], [0, 0, 3.45]], "born_charges_e": [{"site": "Sr", "mean": 2.7, "tensor": [[2.82, -0.12, 0], [0.23, 2.86, 0], [0, 0, 2.42]]}, {"site": "Mg", "mean": 2.49, "tensor": [[2.46, -0.04, 0.4], [-0.01, 2.48, -0.41], [0.07, -0.1, 2.53]]}, {"site": "V", "mean": 3.44, "tensor": [[3.58, 0, 0.01], [-0.03, 3.43, 0.24], [-0.06, 0, 3.31]]}, {"site": "O1", "mean": -1.75, "tensor": [[-1.99, 0.83, 0.51], [0.94, -1.9, -0.46], [0.62, -0.57, -1.38]]}, {"site": "O2", "mean": -1.85, "tensor": [[-2.01, -0.8, -0.51], [-0.96, -1.99, -0.6], [-0.63, -0.66, -1.56]]}, {"site": "O3", "mean": -1.83, "tensor": [[-1.81, 0.62, -0.95], [0.5, -1.66, 0.58], [-0.81, 0.68, -2.02]]}, {"site": "O4", "mean": -1.84, "tensor": [[-1.88, -0.56, 0.98], [-0.44, -1.56, 0.59], [0.83, 0.62, -2.09]]}], "infrared_active_frequencies_cm-1": [56, 76, 89, 103, 108, 118, 141, 155, 159, 174, 183, 192, 192, 202, 213, 220, 221, 226, 229, 255, 259, 273, 285, 290, 315, 331, 336, 340, 347, 362, 367, 371, 382, 388, 388, 407, 412, 420, 424, 432, 436, 448, 458, 466, 472, 778, 788, 796, 800, 822, 826, 830, 858, 866, 901, 909, 913], "permittivity_that_each_adds": [1.84, 0.85, 0.14, 1.45, 0.01, 0.39, 0.0, 0.0, 0.06, 0.03, 0.01, 0.83, 0.01, 0.03, 0.01, 0.01, 0.06, 0.01, 0.02, 0.01, 0.0, 0.22, 0.02, 0.04, 0.91, 0.07, 0.0, 0.0, 0.03, 0.0, 0.03, 0.03, 0.12, 0.17, 0.02, 0.0, 0.02, 0.27, 0.2, 0.03, 0.01, 0.0, 0.0, 0.0, 0.0, 0.0, 0.27, 0.54, 0.08, 0.02, 0.0, 0.0, 0.01, 0.07, 0.0, 0.0, 0.02], "other_optical_frequencies_cm-1": [66, 75, 86, 110, 136, 149, 152, 163, 166, 172, 175, 199, 206, 210, 213, 225, 231, 233, 240, 246, 275, 278, 285, 305, 318, 327, 337, 348, 349, 358, 362, 382, 393, 400, 401, 410, 423, 428, 429, 443, 447, 462, 467, 474, 479, 769, 782, 784, 796, 813, 837, 858, 862, 869, 919, 935, 954], "highest_polar_longitudinal_frequency_cm-1": 948}, "ground_state": {"method": "r²SCAN", "program": "dft", "energy_above_hull_meV_per_atom": 0, "magnetic_order": "none"}, "notes_on_the_results": {"notes": ["Of the 9.00 that the ions add to the mean permittivity, 1.84 comes from the vibration at 56 cm⁻¹ (kinetic energy 46% Sr, 26% O and 26% V), 1.45 from that at 103 cm⁻¹ (69% Sr and 17% O) and 0.91 from that at 315 cm⁻¹ (62% Mg and 29% O). The polar vibrations' mean frequency, weighted by what each adds and taken over inverse squares, is 96 cm⁻¹.", "The lowest optical vibration's kinetic energy is 46% Sr, 26% O and 26% V, and the highest one's 74% O and 25% V."]}, "run_times": {"this_property": ["r²SCAN DFPT Γ-point phonons, permittivity and Born charges with their ground state (52 atoms, 3×3×3 k-mesh, further k-points of its own for the field's response): 4.2 min on 16 vCPUs (AMD EPYC)."]}}